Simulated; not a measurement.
{"formula": "Li2NiSiO4", "space_group": "Pc", "property": "orbital make-up of the electronic states", "method": {"name": "r²SCAN+U (U = 2.4 eV on Ni), with Löwdin's projections of the states", "program": "our DFT code", "known_error": "In our tests on eleven compounds of Cr to Ni, VASP's U, which acts on other orbitals than our DFT code's, gave the d states 1 to 9 points more of the valence edge, in one made the lowest empty state another band's, and moved the d states' centre up by up to 0.4 eV and the anion's p down by up to 0.6 in the five where those were compared, while another choice of orbitals often changes a share by 10 to 60% of itself."}, "notes": ["Our DFT code projects the states on free atoms' orbitals, made orthogonal by Löwdin's method, and our own script averages over energy, so counts and shares are approximate.", "A shell's centre is the mean energy of the middle 80% of its filled states, over all its element's atoms, and its marks are the means around their 10% and 90% points. Its count includes its share of the bonds, so a formally empty shell has one too.", "What a shell has below the lowest energy that is counted, as in the 2s bands of N, O and F, is left out, so its count can be short.", "Energies are from the valence-band top, and states are counted down to −12 eV. A shell may have gaps between its marks, so its centre is a mean and needn't be a level. Weight in a distant band can pull a mark far out, and the centre too.", "The U lowers the filled states of the shell that it acts on and raises the empty ones, so these figures depend on its size.", "The shares of the highest filled and the lowest empty state are means over any states that are degenerate with them. Those within 0.3 eV can differ, since a flatter band nearby can outweigh that state.", "The rest of the states lies in shells that aren't named, such as most elements' outer s, or in no orbital, as between the atoms. Most metals' empty p shells aren't projected on, so their neighbours' counts and shares take in part of that weight.", "The remaining notes are on the crystal's structure and ground state.", "In our tests on oxides of divalent Mn or Ni, the gap in r²SCAN with a U was mostly too narrow, by up to 1.8 eV.", "r²SCAN+U can choose the wrong magnetic order, or give one to a crystal that really has none."], "caution": "The crystal's structure or ground state is in some doubt; see the notes after the results.", "structure": {"cell": {"a": 4.848, "b": 5.458, "c": 7.814, "beta": 128.07}, "sites": [["Li", "2a", 0, 0.1494, 0], ["Li", "2a", 0.2516, 0.3226, 0.7526], ["Ni", "2a", 0.7428, 0.3392, 0.2387], ["Si", "2a", 0.4898, 0.1711, 0.501], ["O", "2a", 0.1485, 0.1787, 0.497], ["O", "2a", 0.381, 0.3174, 0.2831], ["O", "2a", 0.5956, 0.1129, 0.0014], ["O", "2a", 0.8174, 0.3087, 0.7225]], "relaxed_in": "r²SCAN+U (U = 2.4 eV on Ni)", "starting_structure": "a calculated one from the Materials Project"}, "values": {"filled_shells": {"Ni 3d": {"electrons_per_atom": 8.2, "centre_eV": -2.83, "lower_mark_eV": -5.2, "upper_mark_eV": -0.6}, "Si 3p": {"electrons_per_atom": 0.9, "centre_eV": -4.44, "lower_mark_eV": -5.4, "upper_mark_eV": -2.2}, "O 2p": {"electrons_per_atom": 5.3, "centre_eV": -2.87, "lower_mark_eV": -5.5, "upper_mark_eV": -0.8}}, "shares_within_0.3_eV_of_the_valence_band_top_percent": {"O 2p": 52, "Ni 3d": 45, "Si 3p": 1, "the rest": 2}, "shares_within_0.3_eV_of_the_conduction_band_bottom_percent": {"Ni 3d": 84, "O 2p": 10, "Si 3p": 1, "the rest": 5}, "shares_of_the_highest_filled_state_percent": {"O 2p": 56, "Ni 3d": 42, "the rest": 2}, "shares_of_the_lowest_empty_state_percent": {"Ni 3d": 83, "O 2p": 9, "Si 3p": 2, "the rest": 6}}, "ground_state": {"method": "r²SCAN+U", "program": "our DFT code", "energy_above_hull_meV_per_atom": 45, "magnetic_order": "antiferromagnetic"}, "notes_on_the_results": {"notes": ["The remaining notes are on the crystal's structure and ground state.", "Another structure of this formula, one from the Materials Project in space group Pmn2_1, lies 10 meV per atom below the crystal.", "The electrons with a U may settle in several states, and this is the lowest that a search found in this cell."]}, "run_times": {"this_property": ["Our DFT code, r²SCAN+U single point with density of states (32 atoms, 4×4×4 k-mesh, 9×9×9 k-mesh for the density of states, spin-polarised): 5.8 min on 16 vCPUs (Intel Xeon)."]}}